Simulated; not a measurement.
{"formula": "C18H12O14Y2", "space_group": "P-1", "property": "orbital make-up of the electronic states", "method": {"name": "r²SCAN+rVV10, with Löwdin's projections of the states", "program": "our DFT code", "known_error": "In our tests on 61 crystals, our DFT code and VASP agreed within 0.05 eV on a centre and 1 point on a share nine times in ten, but another choice of orbitals often changes a share by 10 to 60% of itself, and typically moves a centre by 0.1 eV, or by 0.3 for an early metal's d and 0.7 for a metal's p."}, "notes": ["Our DFT code projects the states on free atoms' orbitals, made orthogonal by Löwdin's method, and our own script averages over energy, so counts and shares are approximate.", "A shell's centre is the mean energy of the middle 80% of its filled states, over all its element's atoms, and its marks are the means around their 10% and 90% points. Its count includes its share of the bonds, so a formally empty shell has one too.", "What a shell has below the lowest energy that is counted, as in the 2s bands of N, O and F, is left out, so its count can be short.", "Energies are from the valence-band top, and states are counted down to −12 eV. A shell may have gaps between its marks, so its centre is a mean and needn't be a level. Weight in a distant band can pull a mark far out, and the centre too.", "The shares of the highest filled and the lowest empty state are means over any states that are degenerate with them. Those within 0.3 eV can differ, since a flatter band nearby can outweigh that state.", "The rest of the states lies in shells that aren't named, such as most elements' outer s, or in no orbital, as between the atoms. Most metals' empty p shells aren't projected on, so their neighbours' counts and shares take in part of that weight.", "The d shell of Y is wide enough to take in part of the neighbours' states, so its weight in the filled states can be too high.", "The remaining notes are on the crystal's structure and ground state.", "The gap in r²SCAN+rVV10 is typically 20 to 30% too narrow, by our tests."], "values": {"filled_shells": {"Y 4d": {"electrons_per_atom": 1.1, "centre_eV": -4.05, "lower_mark_eV": -7.6, "upper_mark_eV": -1.2}, "H 1s": {"electrons_per_atom": 0.6, "centre_eV": -5.66, "lower_mark_eV": -9.1, "upper_mark_eV": -2.5}, "C 2p": {"electrons_per_atom": 2.5, "centre_eV": -4.64, "lower_mark_eV": -9.4, "upper_mark_eV": -0.7}, "O 2p": {"electrons_per_atom": 4.7, "centre_eV": -3.31, "lower_mark_eV": -7.2, "upper_mark_eV": -0.8}}, "shares_within_0.3_eV_of_the_valence_band_top_percent": {"O 2p": 77, "C 2p": 12, "Y 4d": 1, "the rest": 9}, "shares_within_0.3_eV_of_the_conduction_band_bottom_percent": {"C 2p": 73, "O 2p": 21, "Y 4d": 3, "the rest": 3}, "shares_of_the_highest_filled_state_percent": {"O 2p": 76, "C 2p": 14, "Y 4d": 1, "the rest": 9}, "shares_of_the_lowest_empty_state_percent": {"C 2p": 73, "O 2p": 20, "Y 4d": 2, "H 1s": 1, "the rest": 4}}, "structure": {"cell": {"a": 7.03, "b": 7.503, "c": 10.121, "alpha": 75.05, "beta": 72, "gamma": 88.06}, "sites": [["Y", "2i", 0.1866, 0.2838, 0.4867], ["H", "2i", 0.2239, 0.4136, 0.1503], ["H", "2i", 0.1907, 0.8002, 0.0879], ["H", "2i", 0.337, 0.3908, 0.8992], ["H", "2i", 0.279, 0.6618, 0.3275], ["H", "2i", 0.439, 0.8048, 0.8514], ["H", "2i", 0.4937, 0.587, 0.3288], ["C", "2i", 0.0646, 0.4895, 0.8577], ["C", "2i", 0.1284, 0.4646, 0.7098], ["C", "2i", 0.1258, 0.4498, 0.0847], ["C", "2i", 0.1897, 0.4386, 0.9434], ["C", "2i", 0.2133, 0.9885, 0.2761], ["C", "2i", 0.327, 0.8864, 0.0491], ["C", "2i", 0.3607, 0.9969, 0.1323], ["C", "2i", 0.4186, 0.9287, 0.5568], ["C", "2i", 0.4656, 0.8888, 0.9171], ["O", "2i", 0.0343, 0.5334, 0.6213], ["O", "2i", 0.1152, 0.8358, 0.3443], ["O", "2i", 0.1974, 0.1278, 0.324], ["O", "2i", 0.2497, 0.9877, 0.6052], ["O", "2i", 0.2702, 0.3593, 0.6752], ["O", "2i", 0.3591, 0.5519, 0.3312], ["O", "2i", 0.4711, 0.7659, 0.5908]], "relaxed_in": "r²SCAN+rVV10", "starting_structure": "a measured one from the Crystallography Open Database"}, "ground_state": {"method": "r²SCAN+rVV10", "program": "our DFT code", "energy_above_hull_meV_per_atom": 135, "magnetic_order": "none"}, "run_times": {"this_property": ["Our DFT code, r²SCAN+rVV10 single point with density of states (46 atoms, 48 k-points, 432-point k-mesh for the density of states): 2.1 min on 16 vCPUs (AMD EPYC)."]}}